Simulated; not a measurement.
{"material": "amorphous Si₀.₈Al₀.₂O₁.₃₈N₀.₃₅ on 4H-SiC", "family": "amorphous insulators on GaN and silicon carbide", "design": {"channel": "4H-SiC", "host": "Si", "guest": "Al", "share": 0.2, "nitrogen": 0.2}, "what": "one periodic stack of amorphous Si₀.₈Al₀.₂O₁.₃₈N₀.₃₅ and 4H-SiC(0001), with two interfaces", "formula": "Al8C120H24N16O64Si152", "method": "Quenched from the melt with the learned potential PET-MAD, and partly relaxed in r²SCAN with the channel's inner planes held. The barriers use this stack's line-up, HSE06 edges for the channel, and dielectric-dependent PBE0 edges for the vibrating glass. The channel is two mirrored halves, whose backs are capped with hydrogen and face each other across a gap.", "check_against_measurements": {"summary": "Barriers for holes were compared with 18 photoemission values from three groups, mostly of simple oxides on GaN. A change of insulator within one group's values was 0.63 eV off, against 1.03 eV for predicting no change, but among the metal oxides alone it was hardly better than predicting no change. Barriers for electrons failed the same check (1.6 eV off, no better than no change), and oxynitrides, the interface's own dipole and the other properties are unchecked.", "properties": {"barrier for holes": {"bar": "missed, with an error in a change of 0.63 eV, where 0.5 was allowed and predicting no change gives 1.03", "least_change_taken_as_resolved": "0.65 eV"}}, "failed": {"barrier for electrons": "an error in a change of 1.63 eV, against a bar of 0.50 and 1.60 for predicting no change"}}, "known_limit": "Against 12 measured cases on GaN and SiC, ten of this method's conduction edges were within about 0.8 eV, as often high as low. MgO's was about 3 eV too low, and that of an oxide of Al and Ti 1.5 eV too high. So a change in the barrier for electrons between insulators was no better than predicting none.", "caveats": ["By our own rule, a cell is partly crystallised if its cations' strongest Bragg peak is over half a perfect crystal's. Glassy ones have 0.15 to 0.4 of it, and some lie between.", "The hybrid's gaps of these glasses can miss those of real films by about 2 eV either way. Silica's is 9.9 eV against a measured 8.9 (Afanas'ev and Stesmans, 2000), and MgO's barriers on GaN are 2.3 eV for holes and 0.1 for electrons, against a measured 1.2 and 2.8 (Supardan and colleagues, 2019)."], "against_photoemission": "This very pair wasn't compared. In the check's SiO₂ on 4H-SiC, the insulator's conduction edge over the channel's valence edge is 0.13 eV above one group's measured value, and the barrier for holes is 0.88 eV above one group's measured value. Nitrogen moves the valence edge, and this design may miss by another amount.", "quench_ps": 13.8, "partly_crystallised": false, "strongest_bragg_peak_of_the_cations": 0.243, "barriers_ev": {"electrons": 1.185, "holes": 3.16}, "r2scan_gap_at_one_k_point_ev": 2.618, "largest_force_left_ev_angstrom": 0.202, "structure_from_learned_potential": {"lattice_angstrom": [[9.228, 5.328, 0.0], [-9.228, 5.328, 0.0], [0.0, 0.0, 44.647]], "sites_fractional": [["Si", 0.0008, 0.4998, 0.6117], ["Si", 0.1635, 0.8279, 0.615], ["Si", 0.0036, 0.0022, 0.6153], ["Si", 0.1624, 0.3257, 0.6128], ["Si", 0.3311, 0.6634, 0.6138], ["Si", 0.3408, 0.1717, 0.6146], ["Si", 0.4939, 0.5016, 0.6156], ["Si", 0.6672, 0.837, 0.6154], ["Si", 0.4958, 0.9986, 0.6139], ["Si", 0.6724, 0.3359, 0.615], ["Si", 0.8302, 0.6681, 0.6146], ["Si", 0.8324, 0.1673, 0.613], ["C", 0.168, 0.6661, 0.5994], ["C", 0.3306, 0.9995, 0.6005], ["C", 0.1704, 0.165, 0.5995], ["C", 0.3288, 0.4965, 0.5996], ["C", 0.4988, 0.8326, 0.6004], ["C", 0.5057, 0.3394, 0.6011], ["C", 0.6622, 0.6672, 0.6011], ["C", 0.8349, 0.0011, 0.6007], ["C", 0.6642, 0.166, 0.5998], ["C", 0.8336, 0.5023, 0.5996], ["C", 0.9991, 0.8337, 0.6002], ["C", 0.9994, 0.3315, 0.5985], ["Si", 0.167, 0.6668, 0.5573], ["Si", 0.3323, 1.0, 0.5579], ["Si", 0.1674, 0.1658, 0.5575], ["Si", 0.3325, 0.4993, 0.5575], ["Si", 0.5, 0.8332, 0.5578], ["Si", 0.5015, 0.335, 0.5581], ["Si", 0.6656, 0.6667, 0.5582], ["Si", 0.8336, 0.9999, 0.5579], ["Si", 0.6659, 0.1666, 0.5576], ["Si", 0.8329, 0.5005, 0.5575], ["Si", 0.0, 0.8338, 0.558], ["Si", 0.0, 0.3328, 0.5568], ["C", 0.1667, 0.5, 0.5434], ["C", 0.3333, 0.8333, 0.5434], ["C", 0.1667, 1.0, 0.5434], ["C", 0.3333, 0.3333, 0.5434], ["C", 0.5, 0.6667, 0.5434], ["C", 0.5, 0.1667, 0.5434], ["C", 0.6667, 0.5, 0.5434], ["C", 0.8333, 0.8333, 0.5434], ["C", 0.6667, 1.0, 0.5434], ["C", 0.8333, 0.3333, 0.5434], ["C", 0.0, 0.6667, 0.5434], ["C", 0.0, 0.1667, 0.5434], ["Si", 0.1667, 0.5, 0.501], ["Si", 0.3333, 0.8333, 0.501], ["Si", 0.1667, 1.0, 0.501], ["Si", 0.3333, 0.3333, 0.501], ["Si", 0.5, 0.6667, 0.501], ["Si", 0.5, 0.1667, 0.501], ["Si", 0.6667, 0.5, 0.501], ["Si", 0.8333, 0.8333, 0.501], ["Si", 0.6667, 1.0, 0.501], ["Si", 0.8333, 0.3333, 0.501], ["Si", 0.0, 0.6667, 0.501], ["Si", 0.0, 0.1667, 0.501], ["C", 0.1667, 0.6667, 0.4869], ["C", 0.3333, 0.0, 0.4869], ["C", 0.1667, 0.1667, 0.4869], ["C", 0.3333, 0.5, 0.4869], ["C", 0.5, 0.8333, 0.4869], ["C", 0.5, 0.3333, 0.4869], ["C", 0.6667, 0.6667, 0.4869], ["C", 0.8333, 0.0, 0.4869], ["C", 0.6667, 0.1667, 0.4869], ["C", 0.8333, 0.5, 0.4869], ["C", 0.0, 0.8333, 0.4869], ["C", 0.0, 0.3333, 0.4869], ["Si", 0.1667, 0.6667, 0.4446], ["Si", 0.3333, 0.0, 0.4446], ["Si", 0.1667, 0.1667, 0.4446], ["Si", 0.3333, 0.5, 0.4446], ["Si", 0.5, 0.8333, 0.4446], ["Si", 0.5, 0.3333, 0.4446], ["Si", 0.6667, 0.6667, 0.4446], ["Si", 0.8333, 0.0, 0.4446], ["Si", 0.6667, 0.1667, 0.4446], ["Si", 0.8333, 0.5, 0.4446], ["Si", 0.0, 0.8333, 0.4446], ["Si", 0.0, 0.3333, 0.4446], ["C", 1.0, 0.5, 0.4306], ["C", 0.1667, 0.8333, 0.4306], ["C", 0.0, 0.0, 0.4306], ["C", 0.1667, 0.3333, 0.4306], ["C", 0.3333, 0.6667, 0.4306], ["C", 0.3333, 0.1667, 0.4306], ["C", 0.5, 0.5, 0.4306], ["C", 0.6667, 0.8333, 0.4306], ["C", 0.5, 1.0, 0.4306], ["C", 0.6667, 0.3333, 0.4306], ["C", 0.8333, 0.6667, 0.4306], ["C", 0.8333, 0.1667, 0.4306], ["Si", 1.0, 0.5, 0.3882], ["Si", 0.1667, 0.8333, 0.3882], ["Si", 0.0, 0.0, 0.3882], ["Si", 0.1667, 0.3333, 0.3882], ["Si", 0.3333, 0.6667, 0.3882], ["Si", 0.3333, 0.1667, 0.3882], ["Si", 0.5, 0.5, 0.3882], ["Si", 0.6667, 0.8333, 0.3882], ["Si", 0.5, 1.0, 0.3882], ["Si", 0.6667, 0.3333, 0.3882], ["Si", 0.8333, 0.6667, 0.3882], ["Si", 0.8333, 0.1667, 0.3882], ["C", 0.1667, 0.6667, 0.3741], ["C", 0.3333, 0.0, 0.3741], ["C", 0.1667, 0.1667, 0.3741], ["C", 0.3333, 0.5, 0.3741], ["C", 0.5, 0.8333, 0.3741], ["C", 0.5, 0.3333, 0.3741], ["C", 0.6667, 0.6667, 0.3741], ["C", 0.8333, 0.0, 0.3741], ["C", 0.6667, 0.1667, 0.3741], ["C", 0.8333, 0.5, 0.3741], ["C", 0.0, 0.8333, 0.3741], ["C", 0.0, 0.3333, 0.3741], ["H", 0.1667, 0.6667, 0.3501], ["H", 0.3333, 0.0, 0.3501], ["H", 0.1667, 0.1667, 0.3501], ["H", 0.3333, 0.5, 0.3501], ["H", 0.5, 0.8333, 0.3501], ["H", 0.5, 0.3333, 0.3501], ["H", 0.6667, 0.6667, 0.3501], ["H", 0.8333, 0.0, 0.3501], ["H", 0.6667, 0.1667, 0.3501], ["H", 0.8333, 0.5, 0.3501], ["H", 0.0, 0.8333, 0.3501], ["H", 0.0, 0.3333, 0.3501], ["Si", 0.0014, 0.5077, 0.9997], ["Si", 0.1646, 0.8361, 0.9994], ["Si", 0.9992, 0.0114, 0.9982], ["Si", 0.1723, 0.3393, 0.0007], ["Si", 0.333, 0.6672, 0.0001], ["Si", 0.3336, 0.1754, 0.9959], ["Si", 0.5058, 0.5049, 0.0014], ["Si", 0.6579, 0.8331, 0.0018], ["Si", 0.5017, 0.999, 0.0023], ["Si", 0.6645, 0.3333, 0.0003], ["Si", 0.8332, 0.6702, 0.9996], ["Si", 0.8308, 0.1751, 0.0005], ["C", 0.1673, 0.6706, 0.0141], ["C", 0.3333, 0.0049, 0.0115], ["C", 0.1662, 0.1695, 0.0139], ["C", 0.3377, 0.5038, 0.0151], ["C", 0.4955, 0.832, 0.0165], ["C", 0.5015, 0.336, 0.014], ["C", 0.6698, 0.6722, 0.0142], ["C", 0.8289, 0.0043, 0.0127], ["C", 0.6658, 0.1702, 0.0154], ["C", 0.8322, 0.5023, 0.0139], ["C", 0.9984, 0.84, 0.0127], ["C", 0.0019, 0.339, 0.0127], ["Si", 0.167, 0.6674, 0.0562], ["Si", 0.3328, 0.0012, 0.0553], ["Si", 0.167, 0.1668, 0.0559], ["Si", 0.3342, 0.5005, 0.0567], ["Si", 0.4988, 0.8326, 0.0575], ["Si", 0.4997, 0.3332, 0.0561], ["Si", 0.6674, 0.6674, 0.0567], ["Si", 0.8328, 0.001, 0.056], ["Si", 0.6666, 0.1675, 0.0571], ["Si", 0.833, 0.5004, 0.0563], ["Si", 0.9997, 0.8349, 0.0557], ["Si", 0.0005, 0.3345, 0.056], ["C", 0.1667, 0.5, 0.0704], ["C", 0.3333, 0.8333, 0.0704], ["C", 0.1667, 1.0, 0.0704], ["C", 0.3333, 0.3333, 0.0704], ["C", 0.5, 0.6667, 0.0704], ["C", 0.5, 0.1667, 0.0704], ["C", 0.6667, 0.5, 0.0704], ["C", 0.8333, 0.8333, 0.0704], ["C", 0.6667, 1.0, 0.0704], ["C", 0.8333, 0.3333, 0.0704], ["C", 0.0, 0.6667, 0.0704], ["C", 0.0, 0.1667, 0.0704], ["Si", 0.1667, 0.5, 0.1128], ["Si", 0.3333, 0.8333, 0.1128], ["Si", 0.1667, 1.0, 0.1128], ["Si", 0.3333, 0.3333, 0.1128], ["Si", 0.5, 0.6667, 0.1128], ["Si", 0.5, 0.1667, 0.1128], ["Si", 0.6667, 0.5, 0.1128], ["Si", 0.8333, 0.8333, 0.1128], ["Si", 0.6667, 1.0, 0.1128], ["Si", 0.8333, 0.3333, 0.1128], ["Si", 0.0, 0.6667, 0.1128], ["Si", 0.0, 0.1667, 0.1128], ["C", 0.1667, 0.6667, 0.1269], ["C", 0.3333, 0.0, 0.1269], ["C", 0.1667, 0.1667, 0.1269], ["C", 0.3333, 0.5, 0.1269], ["C", 0.5, 0.8333, 0.1269], ["C", 0.5, 0.3333, 0.1269], ["C", 0.6667, 0.6667, 0.1269], ["C", 0.8333, 0.0, 0.1269], ["C", 0.6667, 0.1667, 0.1269], ["C", 0.8333, 0.5, 0.1269], ["C", 0.0, 0.8333, 0.1269], ["C", 0.0, 0.3333, 0.1269], ["Si", 0.1667, 0.6667, 0.1692], ["Si", 0.3333, 0.0, 0.1692], ["Si", 0.1667, 0.1667, 0.1692], ["Si", 0.3333, 0.5, 0.1692], ["Si", 0.5, 0.8333, 0.1692], ["Si", 0.5, 0.3333, 0.1692], ["Si", 0.6667, 0.6667, 0.1692], ["Si", 0.8333, 0.0, 0.1692], ["Si", 0.6667, 0.1667, 0.1692], ["Si", 0.8333, 0.5, 0.1692], ["Si", 0.0, 0.8333, 0.1692], ["Si", 0.0, 0.3333, 0.1692], ["C", 1.0, 0.5, 0.1832], ["C", 0.1667, 0.8333, 0.1832], ["C", 0.0, 0.0, 0.1832], ["C", 0.1667, 0.3333, 0.1832], ["C", 0.3333, 0.6667, 0.1832], ["C", 0.3333, 0.1667, 0.1832], ["C", 0.5, 0.5, 0.1832], ["C", 0.6667, 0.8333, 0.1832], ["C", 0.5, 1.0, 0.1832], ["C", 0.6667, 0.3333, 0.1832], ["C", 0.8333, 0.6667, 0.1832], ["C", 0.8333, 0.1667, 0.1832], ["Si", 1.0, 0.5, 0.2256], ["Si", 0.1667, 0.8333, 0.2256], ["Si", 0.0, 0.0, 0.2256], ["Si", 0.1667, 0.3333, 0.2256], ["Si", 0.3333, 0.6667, 0.2256], ["Si", 0.3333, 0.1667, 0.2256], ["Si", 0.5, 0.5, 0.2256], ["Si", 0.6667, 0.8333, 0.2256], ["Si", 0.5, 1.0, 0.2256], ["Si", 0.6667, 0.3333, 0.2256], ["Si", 0.8333, 0.6667, 0.2256], ["Si", 0.8333, 0.1667, 0.2256], ["C", 0.1667, 0.6667, 0.2397], ["C", 0.3333, 0.0, 0.2397], ["C", 0.1667, 0.1667, 0.2397], ["C", 0.3333, 0.5, 0.2397], ["C", 0.5, 0.8333, 0.2397], ["C", 0.5, 0.3333, 0.2397], ["C", 0.6667, 0.6667, 0.2397], ["C", 0.8333, 0.0, 0.2397], ["C", 0.6667, 0.1667, 0.2397], ["C", 0.8333, 0.5, 0.2397], ["C", 0.0, 0.8333, 0.2397], ["C", 0.0, 0.3333, 0.2397], ["H", 0.1667, 0.6667, 0.2637], ["H", 0.3333, 0.0, 0.2637], ["H", 0.1667, 0.1667, 0.2637], ["H", 0.3333, 0.5, 0.2637], ["H", 0.5, 0.8333, 0.2637], ["H", 0.5, 0.3333, 0.2637], ["H", 0.6667, 0.6667, 0.2637], ["H", 0.8333, 0.0, 0.2637], ["H", 0.6667, 0.1667, 0.2637], ["H", 0.8333, 0.5, 0.2637], ["H", 0.0, 0.8333, 0.2637], ["H", 0.0, 0.3333, 0.2637], ["N", 0.1409, 0.8038, 0.6524], ["O", 0.1237, 0.5932, 0.7023], ["O", 0.3841, 0.6767, 0.8256], ["O", 0.622, 0.3393, 0.7559], ["O", 0.8175, 0.1906, 0.9633], ["O", 0.9897, 0.9326, 0.8041], ["Al", 0.9864, 0.8271, 0.6659], ["N", 0.9287, 0.5406, 0.7513], ["N", 0.8257, 0.3453, 0.9115], ["O", 0.0031, 0.2149, 0.9126], ["Al", 0.0486, 0.6096, 0.8802], ["N", 0.6901, 0.5144, 0.905], ["Si", 0.2721, 0.9497, 0.8503], ["O", 0.2243, 0.1676, 0.695], ["N", 0.0933, 0.3877, 0.7455], ["Si", 0.0844, 0.4196, 0.7069], ["Si", 0.3858, 0.5703, 0.674], ["O", 0.6696, 0.852, 0.6518], ["Al", 0.4627, 0.6547, 0.9393], ["Si", 0.2407, 0.6854, 0.8176], ["Si", 0.7784, 0.4394, 0.7719], ["O", 0.4624, 0.1273, 0.6985], ["O", 0.6137, 0.278, 0.8678], ["O", 0.582, 0.558, 0.7531], ["O", 0.8447, 0.0807, 0.8125], ["O", 0.9887, 0.4796, 0.648], ["O", 0.1489, 0.2965, 0.649], ["N", 0.881, 0.3651, 0.7927], ["O", 0.751, 0.5432, 0.7951], ["Si", 0.7435, 0.106, 0.8432], ["O", 0.2371, 0.3569, 0.8575], ["O", 0.135, 0.8131, 0.963], ["O", 0.3763, 0.2001, 0.6505], ["N", 0.3938, 0.9996, 0.8802], ["O", 0.1991, 0.3585, 0.9647], ["O", 0.8452, 0.7683, 0.7593], ["Si", 0.619, 0.9453, 0.9428], ["Si", 0.9985, 0.0764, 0.8176], ["Si", 0.5019, 0.3867, 0.7423], ["O", 0.789, 0.9077, 0.7077], ["O", 0.005, 0.9696, 0.9078], ["O", 0.0259, 0.7698, 0.7013], ["Al", 0.1602, 0.2577, 0.7585], ["O", 0.5319, 0.9921, 0.967], ["Si", 0.6767, 0.5796, 0.9399], ["N", 0.642, 0.9723, 0.8652], ["O", 0.7789, 0.12, 0.7546], ["O", 0.4931, 0.8342, 0.9171], ["Si", 0.7429, 0.4069, 0.8878], ["Si", 0.6766, 0.651, 0.8854], ["O", 0.5109, 0.6922, 0.6954], ["Si", 0.9845, 0.9146, 0.8737], ["Si", 0.0369, 0.4805, 0.7663], ["Si", 0.8515, 0.3385, 0.6637], ["O", 0.624, 0.8171, 0.9651], ["O", 0.6012, 0.9754, 0.6976], ["Si", 0.0007, 0.6708, 0.9474], ["Al", 0.3785, 0.4247, 0.8831], ["O", 0.661, 0.1339, 0.8135], ["N", 0.0147, 0.0721, 0.7519], ["Si", 0.4648, 0.9873, 0.6858], ["Si", 0.73, 0.2428, 0.9408], ["O", 0.0039, 0.0496, 0.8533], ["Si", 0.162, 0.7421, 0.6857], ["Si", 0.2663, 0.3338, 0.8242], ["Si", 0.3921, 0.2216, 0.6867], ["Si", 0.5014, 0.6203, 0.8273], ["Si", 0.7, 0.6488, 0.7784], ["N", 0.132, 0.2336, 0.8025], ["O", 0.3419, 0.303, 0.7561], ["O", 0.171, 0.6082, 0.7862], ["O", 0.8302, 0.6831, 0.6508], ["N", 0.3393, 0.2088, 0.9593], ["O", 0.3283, 0.6519, 0.6507], ["O", 0.3201, 0.8515, 0.6991], ["N", 0.834, 0.6576, 0.9599], ["O", 0.2813, 0.8516, 0.824], ["O", 0.8353, 0.1884, 0.6496], ["Al", 0.9853, 0.7198, 0.7386], ["O", 0.0925, 0.4797, 0.8914], ["O", 0.6159, 0.0915, 0.9206], ["O", 0.4912, 0.3715, 0.706], ["O", 0.021, 0.6837, 0.9119], ["O", 0.3304, 0.1226, 0.842], ["O", 0.1015, 0.592, 0.8404], ["O", 0.7039, 0.3379, 0.652], ["O", 0.104, 0.8658, 0.863], ["O", 0.6395, 0.7116, 0.8048], ["O", 0.9983, 0.5292, 0.9631], ["O", 0.465, 0.5045, 0.6521], ["Si", 0.4393, 0.1797, 0.8726], ["O", 0.0077, 0.2026, 0.6991], ["Si", 0.9459, 0.056, 0.9283], ["Si", 0.004, 0.9284, 0.7676], ["N", 0.0137, 0.0052, 0.6542], ["O", 0.1101, 0.8682, 0.759], ["O", 0.3554, 0.469, 0.9196], ["O", 0.9039, 0.3562, 0.6979], ["O", 0.3391, 0.6621, 0.964], ["Si", 0.5324, 0.9689, 0.891], ["Al", 0.9275, 0.4222, 0.8344], ["Al", 0.8805, 0.0745, 0.7269], ["O", 0.2492, 0.4555, 0.6943], ["O", 0.9941, 0.0397, 0.962], ["O", 0.8251, 0.7728, 0.8702], ["O", 0.6664, 0.3207, 0.9626], ["N", 0.531, 0.5865, 0.8631], ["N", 0.5163, 0.5144, 0.962], ["Si", 0.9586, 0.3164, 0.8934], ["O", 0.4152, 0.4578, 0.811], ["N", 0.8888, 0.2627, 0.857], ["Si", 0.0967, 0.1644, 0.6737], ["O", 0.8666, 0.508, 0.8624], ["Si", 0.6455, 0.8542, 0.6878], ["Si", 0.3406, 0.358, 0.9495], ["Si", 0.7851, 0.1691, 0.7878], ["O", 0.6387, 0.6945, 0.9192], ["O", 0.4816, 0.9941, 0.6499], ["O", 0.3909, 0.2718, 0.892], ["O", 0.7731, 0.9838, 0.9269]]}, "structure_after_r2scan": {"lattice_angstrom": [[9.228, 5.328, 0.0], [-9.228, 5.328, 0.0], [0.0, 0.0, 44.647]], "sites_fractional": [["Si", 0.0024, 0.5006, 0.6114], ["Si", 0.1654, 0.8289, 0.6137], ["Si", 0.0048, 0.0019, 0.6148], ["Si", 0.1632, 0.326, 0.6126], ["Si", 0.3318, 0.6639, 0.6131], ["Si", 0.3422, 0.1717, 0.6143], ["Si", 0.4942, 0.5016, 0.6153], ["Si", 0.6678, 0.8364, 0.6148], ["Si", 0.4979, 0.999, 0.6131], ["Si", 0.6739, 0.3361, 0.6148], ["Si", 0.8315, 0.668, 0.6143], ["Si", 0.8335, 0.1677, 0.6127], ["C", 0.1689, 0.6661, 0.5989], ["C", 0.3325, 0.0004, 0.6002], ["C", 0.1717, 0.1655, 0.5995], ["C", 0.3292, 0.4966, 0.5995], ["C", 0.4997, 0.8326, 0.6002], ["C", 0.5068, 0.3398, 0.6013], ["C", 0.6632, 0.6668, 0.601], ["C", 0.8357, 0.0013, 0.6007], ["C", 0.6654, 0.1662, 0.5997], ["C", 0.8349, 0.5026, 0.5995], ["C", 0.9999, 0.8337, 0.5997], ["C", 0.0006, 0.3321, 0.5984], ["Si", 0.1671, 0.6666, 0.557], ["Si", 0.3325, 0.0001, 0.5577], ["Si", 0.1676, 0.1658, 0.5575], ["Si", 0.3324, 0.4992, 0.5574], ["Si", 0.5, 0.833, 0.5576], ["Si", 0.5019, 0.3352, 0.5581], ["Si", 0.6656, 0.6664, 0.5581], ["Si", 0.8338, 0.0, 0.5579], ["Si", 0.6662, 0.1667, 0.5575], ["Si", 0.833, 0.5005, 0.5574], ["Si", 1.0, 0.8338, 0.5577], ["Si", 0.0003, 0.3329, 0.5568], ["C", 0.1667, 0.5, 0.5434], ["C", 0.3333, 0.8333, 0.5434], ["C", 0.1667, 1.0, 0.5434], ["C", 0.3333, 0.3333, 0.5434], ["C", 0.5, 0.6667, 0.5434], ["C", 0.5, 0.1667, 0.5434], ["C", 0.6667, 0.5, 0.5434], ["C", 0.8333, 0.8333, 0.5434], ["C", 0.6667, 1.0, 0.5434], ["C", 0.8333, 0.3333, 0.5434], ["C", 0.0, 0.6667, 0.5434], ["C", 0.0, 0.1667, 0.5434], ["Si", 0.1667, 0.5, 0.501], ["Si", 0.3333, 0.8333, 0.501], ["Si", 0.1667, 1.0, 0.501], ["Si", 0.3333, 0.3333, 0.501], ["Si", 0.5, 0.6667, 0.501], ["Si", 0.5, 0.1667, 0.501], ["Si", 0.6667, 0.5, 0.501], ["Si", 0.8333, 0.8333, 0.501], ["Si", 0.6667, 1.0, 0.501], ["Si", 0.8333, 0.3333, 0.501], ["Si", 0.0, 0.6667, 0.501], ["Si", 0.0, 0.1667, 0.501], ["C", 0.1667, 0.6667, 0.4869], ["C", 0.3333, 0.0, 0.4869], ["C", 0.1667, 0.1667, 0.4869], ["C", 0.3333, 0.5, 0.4869], ["C", 0.5, 0.8333, 0.4869], ["C", 0.5, 0.3333, 0.4869], ["C", 0.6667, 0.6667, 0.4869], ["C", 0.8333, 0.0, 0.4869], ["C", 0.6667, 0.1667, 0.4869], ["C", 0.8333, 0.5, 0.4869], ["C", 0.0, 0.8333, 0.4869], ["C", 0.0, 0.3333, 0.4869], ["Si", 0.1667, 0.6667, 0.4446], ["Si", 0.3333, 0.0, 0.4446], ["Si", 0.1667, 0.1667, 0.4446], ["Si", 0.3333, 0.5, 0.4446], ["Si", 0.5, 0.8333, 0.4446], ["Si", 0.5, 0.3333, 0.4446], ["Si", 0.6667, 0.6667, 0.4446], ["Si", 0.8333, 0.0, 0.4446], ["Si", 0.6667, 0.1667, 0.4446], ["Si", 0.8333, 0.5, 0.4446], ["Si", 0.0, 0.8333, 0.4446], ["Si", 0.0, 0.3333, 0.4446], ["C", 1.0, 0.5, 0.4306], ["C", 0.1667, 0.8333, 0.4306], ["C", 0.0, 0.0, 0.4306], ["C", 0.1667, 0.3333, 0.4306], ["C", 0.3333, 0.6667, 0.4306], ["C", 0.3333, 0.1667, 0.4306], ["C", 0.5, 0.5, 0.4306], ["C", 0.6667, 0.8333, 0.4306], ["C", 0.5, 1.0, 0.4306], ["C", 0.6667, 0.3333, 0.4306], ["C", 0.8333, 0.6667, 0.4306], ["C", 0.8333, 0.1667, 0.4306], ["Si", 1.0, 0.5, 0.3882], ["Si", 0.1667, 0.8333, 0.3882], ["Si", 0.0, 0.0, 0.3882], ["Si", 0.1667, 0.3333, 0.3882], ["Si", 0.3333, 0.6667, 0.3882], ["Si", 0.3333, 0.1667, 0.3882], ["Si", 0.5, 0.5, 0.3882], ["Si", 0.6667, 0.8333, 0.3882], ["Si", 0.5, 1.0, 0.3882], ["Si", 0.6667, 0.3333, 0.3882], ["Si", 0.8333, 0.6667, 0.3882], ["Si", 0.8333, 0.1667, 0.3882], ["C", 0.1667, 0.6667, 0.3741], ["C", 0.3333, 0.0, 0.3741], ["C", 0.1667, 0.1667, 0.3741], ["C", 0.3333, 0.5, 0.3741], ["C", 0.5, 0.8333, 0.3741], ["C", 0.5, 0.3333, 0.3741], ["C", 0.6667, 0.6667, 0.3741], ["C", 0.8333, 0.0, 0.3741], ["C", 0.6667, 0.1667, 0.3741], ["C", 0.8333, 0.5, 0.3741], ["C", 0.0, 0.8333, 0.3741], ["C", 0.0, 0.3333, 0.3741], ["H", 0.1667, 0.6667, 0.3501], ["H", 0.3333, 0.0, 0.3501], ["H", 0.1667, 0.1667, 0.3501], ["H", 0.3333, 0.5, 0.3501], ["H", 0.5, 0.8333, 0.3501], ["H", 0.5, 0.3333, 0.3501], ["H", 0.6667, 0.6667, 0.3501], ["H", 0.8333, 0.0, 0.3501], ["H", 0.6667, 0.1667, 0.3501], ["H", 0.8333, 0.5, 0.3501], ["H", 0.0, 0.8333, 0.3501], ["H", 0.0, 0.3333, 0.3501], ["Si", 0.0005, 0.5032, 0.9998], ["Si", 0.1635, 0.8317, 0.9991], ["Si", 0.9986, 0.006, 0.9984], ["Si", 0.1706, 0.3349, 0.0008], ["Si", 0.332, 0.6631, 0.0001], ["Si", 0.3328, 0.171, 0.9959], ["Si", 0.5042, 0.5004, 0.0018], ["Si", 0.6576, 0.8289, 0.002], ["Si", 0.5013, 0.995, 0.002], ["Si", 0.664, 0.3283, 0.0003], ["Si", 0.8323, 0.6655, 0.9997], ["Si", 0.8303, 0.1699, 0.0006], ["C", 0.1668, 0.6672, 0.014], ["C", 0.3327, 0.0007, 0.0111], ["C", 0.1651, 0.1655, 0.0139], ["C", 0.3361, 0.4999, 0.0152], ["C", 0.495, 0.8286, 0.0164], ["C", 0.501, 0.332, 0.0139], ["C", 0.6688, 0.6681, 0.0143], ["C", 0.8288, 0.0001, 0.0127], ["C", 0.6651, 0.1659, 0.0153], ["C", 0.8313, 0.4981, 0.0139], ["C", 0.998, 0.8362, 0.0127], ["C", 0.0009, 0.3351, 0.0127], ["Si", 0.1671, 0.6669, 0.0562], ["Si", 0.3327, 0.0003, 0.0552], ["Si", 0.1667, 0.1661, 0.0559], ["Si", 0.334, 0.5, 0.0568], ["Si", 0.4985, 0.832, 0.0574], ["Si", 0.4998, 0.3324, 0.0561], ["Si", 0.6673, 0.6667, 0.0568], ["Si", 0.8326, 0.0002, 0.056], ["Si", 0.6664, 0.1668, 0.057], ["Si", 0.8327, 0.4995, 0.0563], ["Si", 0.9996, 0.8342, 0.0557], ["Si", 0.0003, 0.3338, 0.056], ["C", 0.1667, 0.5, 0.0704], ["C", 0.3333, 0.8333, 0.0704], ["C", 0.1667, 1.0, 0.0704], ["C", 0.3333, 0.3333, 0.0704], ["C", 0.5, 0.6667, 0.0704], ["C", 0.5, 0.1667, 0.0704], ["C", 0.6667, 0.5, 0.0704], ["C", 0.8333, 0.8333, 0.0704], ["C", 0.6667, 1.0, 0.0704], ["C", 0.8333, 0.3333, 0.0704], ["C", 0.0, 0.6667, 0.0704], ["C", 0.0, 0.1667, 0.0704], ["Si", 0.1667, 0.5, 0.1128], ["Si", 0.3333, 0.8333, 0.1128], ["Si", 0.1667, 1.0, 0.1128], ["Si", 0.3333, 0.3333, 0.1128], ["Si", 0.5, 0.6667, 0.1128], ["Si", 0.5, 0.1667, 0.1128], ["Si", 0.6667, 0.5, 0.1128], ["Si", 0.8333, 0.8333, 0.1128], ["Si", 0.6667, 1.0, 0.1128], ["Si", 0.8333, 0.3333, 0.1128], ["Si", 0.0, 0.6667, 0.1128], ["Si", 0.0, 0.1667, 0.1128], ["C", 0.1667, 0.6667, 0.1269], ["C", 0.3333, 0.0, 0.1269], ["C", 0.1667, 0.1667, 0.1269], ["C", 0.3333, 0.5, 0.1269], ["C", 0.5, 0.8333, 0.1269], ["C", 0.5, 0.3333, 0.1269], ["C", 0.6667, 0.6667, 0.1269], ["C", 0.8333, 0.0, 0.1269], ["C", 0.6667, 0.1667, 0.1269], ["C", 0.8333, 0.5, 0.1269], ["C", 0.0, 0.8333, 0.1269], ["C", 0.0, 0.3333, 0.1269], ["Si", 0.1667, 0.6667, 0.1692], ["Si", 0.3333, 0.0, 0.1692], ["Si", 0.1667, 0.1667, 0.1692], ["Si", 0.3333, 0.5, 0.1692], ["Si", 0.5, 0.8333, 0.1692], ["Si", 0.5, 0.3333, 0.1692], ["Si", 0.6667, 0.6667, 0.1692], ["Si", 0.8333, 0.0, 0.1692], ["Si", 0.6667, 0.1667, 0.1692], ["Si", 0.8333, 0.5, 0.1692], ["Si", 0.0, 0.8333, 0.1692], ["Si", 0.0, 0.3333, 0.1692], ["C", 1.0, 0.5, 0.1832], ["C", 0.1667, 0.8333, 0.1832], ["C", 0.0, 0.0, 0.1832], ["C", 0.1667, 0.3333, 0.1832], ["C", 0.3333, 0.6667, 0.1832], ["C", 0.3333, 0.1667, 0.1832], ["C", 0.5, 0.5, 0.1832], ["C", 0.6667, 0.8333, 0.1832], ["C", 0.5, 1.0, 0.1832], ["C", 0.6667, 0.3333, 0.1832], ["C", 0.8333, 0.6667, 0.1832], ["C", 0.8333, 0.1667, 0.1832], ["Si", 1.0, 0.5, 0.2256], ["Si", 0.1667, 0.8333, 0.2256], ["Si", 0.0, 0.0, 0.2256], ["Si", 0.1667, 0.3333, 0.2256], ["Si", 0.3333, 0.6667, 0.2256], ["Si", 0.3333, 0.1667, 0.2256], ["Si", 0.5, 0.5, 0.2256], ["Si", 0.6667, 0.8333, 0.2256], ["Si", 0.5, 1.0, 0.2256], ["Si", 0.6667, 0.3333, 0.2256], ["Si", 0.8333, 0.6667, 0.2256], ["Si", 0.8333, 0.1667, 0.2256], ["C", 0.1667, 0.6667, 0.2397], ["C", 0.3333, 0.0, 0.2397], ["C", 0.1667, 0.1667, 0.2397], ["C", 0.3333, 0.5, 0.2397], ["C", 0.5, 0.8333, 0.2397], ["C", 0.5, 0.3333, 0.2397], ["C", 0.6667, 0.6667, 0.2397], ["C", 0.8333, 0.0, 0.2397], ["C", 0.6667, 0.1667, 0.2397], ["C", 0.8333, 0.5, 0.2397], ["C", 0.0, 0.8333, 0.2397], ["C", 0.0, 0.3333, 0.2397], ["H", 0.1667, 0.6667, 0.2637], ["H", 0.3333, 0.0, 0.2637], ["H", 0.1667, 0.1667, 0.2637], ["H", 0.3333, 0.5, 0.2637], ["H", 0.5, 0.8333, 0.2637], ["H", 0.5, 0.3333, 0.2637], ["H", 0.6667, 0.6667, 0.2637], ["H", 0.8333, 0.0, 0.2637], ["H", 0.6667, 0.1667, 0.2637], ["H", 0.8333, 0.5, 0.2637], ["H", 0.0, 0.8333, 0.2637], ["H", 0.0, 0.3333, 0.2637], ["N", 0.1432, 0.8048, 0.6511], ["O", 0.1201, 0.6061, 0.7076], ["O", 0.3757, 0.6532, 0.8273], ["O", 0.6234, 0.3247, 0.756], ["O", 0.817, 0.1811, 0.9633], ["O", 0.0073, 0.9173, 0.8029], ["Al", 0.9875, 0.8259, 0.6659], ["N", 0.9279, 0.5142, 0.752], ["N", 0.822, 0.3295, 0.9116], ["O", 0.0026, 0.1996, 0.9125], ["Al", 0.0403, 0.5921, 0.8806], ["N", 0.6844, 0.4973, 0.9057], ["Si", 0.2682, 0.9292, 0.8503], ["O", 0.2296, 0.1716, 0.6944], ["N", 0.0934, 0.3664, 0.7464], ["Si", 0.0799, 0.3964, 0.7083], ["Si", 0.3843, 0.5714, 0.6734], ["O", 0.6678, 0.8475, 0.6512], ["Al", 0.4614, 0.6448, 0.9397], ["Si", 0.2345, 0.6637, 0.8186], ["Si", 0.7785, 0.4249, 0.7725], ["O", 0.4619, 0.1211, 0.6983], ["O", 0.6063, 0.2606, 0.8683], ["O", 0.5768, 0.5405, 0.7547], ["O", 0.8449, 0.0562, 0.8127], ["O", 0.994, 0.4833, 0.648], ["O", 0.1495, 0.2956, 0.6489], ["N", 0.8781, 0.3421, 0.7937], ["O", 0.7519, 0.5297, 0.7953], ["Si", 0.7419, 0.0824, 0.8435], ["O", 0.2292, 0.3382, 0.8577], ["O", 0.1319, 0.8064, 0.9628], ["O", 0.3806, 0.1992, 0.6503], ["N", 0.3911, 0.9804, 0.8799], ["O", 0.1973, 0.3517, 0.9647], ["O", 0.8263, 0.7666, 0.7621], ["Si", 0.6176, 0.9349, 0.943], ["Si", 0.0001, 0.0515, 0.8168], ["Si", 0.504, 0.3733, 0.7429], ["O", 0.7928, 0.899, 0.7059], ["O", 0.9982, 0.9507, 0.9077], ["O", 0.0361, 0.7752, 0.7003], ["Al", 0.1617, 0.2325, 0.7585], ["O", 0.534, 0.9875, 0.9667], ["Si", 0.6736, 0.5677, 0.9403], ["N", 0.637, 0.9492, 0.8652], ["O", 0.7861, 0.1006, 0.7552], ["O", 0.4912, 0.8205, 0.9175], ["Si", 0.736, 0.3889, 0.8883], ["Si", 0.671, 0.6327, 0.8857], ["O", 0.5098, 0.6903, 0.6951], ["Si", 0.9804, 0.8927, 0.8739], ["Si", 0.0324, 0.4533, 0.7681], ["Si", 0.8569, 0.3411, 0.6633], ["O", 0.6223, 0.8082, 0.9653], ["O", 0.608, 0.9747, 0.6971], ["Si", 0.9978, 0.6627, 0.9475], ["Al", 0.3701, 0.4039, 0.8836], ["O", 0.6599, 0.1087, 0.8136], ["N", 0.0241, 0.047, 0.75], ["Si", 0.4726, 0.9871, 0.6849], ["Si", 0.727, 0.2303, 0.9412], ["O", 0.0013, 0.0252, 0.8526], ["Si", 0.1684, 0.7452, 0.6837], ["Si", 0.2578, 0.3157, 0.8244], ["Si", 0.3962, 0.2198, 0.6865], ["Si", 0.4938, 0.5982, 0.8284], ["Si", 0.6965, 0.6356, 0.7797], ["N", 0.1279, 0.213, 0.8021], ["O", 0.3433, 0.282, 0.7558], ["O", 0.1682, 0.5831, 0.7872], ["O", 0.8333, 0.6822, 0.6504], ["N", 0.3378, 0.2012, 0.959], ["O", 0.326, 0.6523, 0.6503], ["O", 0.3288, 0.8457, 0.6967], ["N", 0.8318, 0.6499, 0.9599], ["O", 0.2773, 0.8313, 0.8239], ["O", 0.8401, 0.1912, 0.6494], ["Al", 0.035, 0.6823, 0.733], ["O", 0.0865, 0.4632, 0.8913], ["O", 0.6148, 0.0781, 0.9201], ["O", 0.4973, 0.3671, 0.7062], ["O", 0.0161, 0.6699, 0.912], ["O", 0.3259, 0.1015, 0.8421], ["O", 0.0941, 0.5734, 0.8409], ["O", 0.7087, 0.3396, 0.6519], ["O", 0.1003, 0.8437, 0.8634], ["O", 0.6317, 0.6908, 0.8068], ["O", 0.9968, 0.5223, 0.9632], ["O", 0.4616, 0.503, 0.652], ["Si", 0.4321, 0.1591, 0.873], ["O", 0.0112, 0.1992, 0.6995], ["Si", 0.9434, 0.0407, 0.9283], ["Si", 0.9986, 0.8946, 0.7659], ["N", 0.0177, 0.0045, 0.6538], ["O", 0.0966, 0.8232, 0.7584], ["O", 0.3524, 0.4566, 0.9195], ["O", 0.9125, 0.359, 0.6974], ["O", 0.3384, 0.6554, 0.964], ["Si", 0.5306, 0.9528, 0.8911], ["Al", 0.9217, 0.4011, 0.8353], ["Al", 0.8863, 0.055, 0.7278], ["O", 0.2443, 0.4619, 0.6938], ["O", 0.9933, 0.0286, 0.9619], ["O", 0.8204, 0.7511, 0.8701], ["O", 0.6644, 0.311, 0.9624], ["N", 0.524, 0.5639, 0.8639], ["N", 0.5135, 0.5071, 0.962], ["Si", 0.9544, 0.2989, 0.8936], ["O", 0.4093, 0.4363, 0.8118], ["N", 0.8832, 0.241, 0.8574], ["Si", 0.0998, 0.1626, 0.6731], ["O", 0.8592, 0.4877, 0.8626], ["Si", 0.6476, 0.85, 0.6872], ["Si", 0.3381, 0.35, 0.9498], ["Si", 0.7863, 0.1467, 0.7885], ["O", 0.6366, 0.6818, 0.9191], ["O", 0.4882, 0.9963, 0.6493], ["O", 0.3815, 0.2506, 0.8921], ["O", 0.7712, 0.9717, 0.9269]]}, "definitions": "The barrier for holes is the channel's valence edge less the insulator's, and that for electrons is the insulator's conduction edge less the channel's. By our own rule, the glass's valence edge passes over one filled level for every 20 anions, which in oxides usually puts it 0.2 to 0.7 eV under the highest, and with nitrogen can put it further. Its conduction edge passes over up to as many empty levels that are spread over fewer than ten atoms.", "run_times": ["r²SCAN and HSE06 on the channel's crystal (8 atoms): 8 s on 16 vCPUs (Intel Xeon).", "melt, quench and vibrations of the glass with PET-MAD, 6 runs (120 atoms): 2,501 to 3,074 s each on 4 vCPUs (AMD EPYC).", "r²SCAN relaxation of the glass in the DFT code, 6 runs (120 atoms): 108 to 483 s each on 16 vCPUs (AMD EPYC, Intel Xeon).", "levels of the glass in the DFT code, once with HSE06 and twice with dielectric-dependent PBE0, 6 runs (120 atoms): 172 to 740 s each on 16 vCPUs (AMD EPYC, Intel Xeon).", "melt and quench of the insulator on the channel with PET-MAD, 10 runs (288 atoms): 874 to 2,252 s each on 16 vCPUs (AMD EPYC, Intel Xeon).", "r²SCAN relaxation of the stack in the DFT code, 10 runs (384 atoms): 168 to 975 s each on 16 vCPUs (AMD EPYC, Intel Xeon)."]}